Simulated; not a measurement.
{"formula": "CsCu2F5", "space_group": "P2_1/c", "property": "relaxed structure and formation energy", "method": {"name": "r²SCAN", "program": "dft", "known_error": "On oxides and halides in our tests, it missed measured formation enthalpies by 0.07 eV per atom and volumes by 1% on average. Its competing phases and elements may have used any of our builds. Put on one zero, their energies agreed within 0.13 meV per atom in nine of ten, but about one magnetic run in fifty ended in another state."}, "notes": ["The hull is built from a list of measured and predicted phases of these elements, in the same method. Most of those were relaxed by a learned potential and then loosely by DFT, which in a few left the potential's cell as it was.", "In our tests the cohesive energies of 22 transition metals missed by 0.4 eV per atom on average, and a compound carries its elements' errors in proportion.", "A label such as Cu1 counts that element's sites, in the structure's order.", "The formation energy is relative to bcc Cs, fcc Cu and F₂ molecules.", "Our list of phases has no other structure of this formula, so none was compared.", "r²SCAN can choose the wrong magnetic order, or give one to a crystal that really has none."], "caution": "Some of these results are doubtful; see the notes after them.", "values": {"formation_energy_eV_per_atom": -2.167, "energy_above_hull_meV_per_atom": 0, "cohesive_energy_eV_per_atom": 3.78, "band_gap_eV": 1.29, "gap_is_direct": false, "least_direct_gap_eV": 1.31, "density_g_per_cm3": 4.79, "volume_Å3_per_atom": 15.39, "magnetic_order": "antiferromagnetic", "kind_of_order_is_decided_in_this_method": true, "net_moment_μB_per_formula_unit": 0.0, "dimensions_of_bonding": 3, "is_polar": false, "nearest_neighbours_Å": {"Cu–F": 1.86, "Cs–F": 2.96}, "neighbours": {"Cs": "11 F at 2.96 to 3.46 Å [1 more F at 3.74 Å]", "Cu1": "6 F (2 at 1.90, 2 at 1.95 and 2 at 2.23 Å) [CuF₆ octahedron, uneven bonds, angles 87 to 93°]", "Cu2": "6 F (2 at 1.87, 2 at 1.92 and 2 at 2.54 Å)", "Cu3": "5 F (4 at 1.86 to 1.93 and 1 at 2.27 Å) [CuF₅ square pyramid]", "F1": "2 Cu at 1.90 and 1.92 Å (137° apart) and 2 Cs at 2.96 and 3.33 Å", "F2": "2 Cu at 1.86 and 2.23 Å (132° apart) and 3 Cs (1 at 3.09, 1 at 3.15 and 1 at 3.35 Å)", "F3": "2 Cu at 1.89 and 1.95 Å (135° apart) and 2 Cs at 3.08 and 3.27 Å", "F4": "3 Cu (1 at 1.92, 1 at 1.93 and 1 at 2.54 Å, the nearest two 148° apart) and 2 Cs at 3.37 and 3.46 Å", "F5": "2 Cu at 1.87 and 2.27 Å (98° apart) and 2 Cs at 2.96 and 2.99 Å"}, "shortest_distances_of_other_pairs_Å": {"Cu–Cu": 3.13, "Cs–Cu": 3.82, "Cs–Cs": 3.9}, "lowest_mixture_of_other_formulas": [{"formula": "CsCuF3", "space_group": "I4/mcm", "share_of_atoms": 0.625, "formation_energy_eV_per_atom": -2.352, "structure_is_by_analogy": true}, {"formula": "CuF2", "space_group": "P2_1/c", "share_of_atoms": 0.375, "formation_energy_eV_per_atom": -1.833, "structure_is_from": "the Materials Project"}], "energy_above_that_mixture_meV_per_atom": -10}, "measured": ["Measured at 293 K: a = 7.135 Å, b = 7.386 Å, c = 11.146 Å and β = 122.24° (Kaiser and Babel, Zeitschrift für anorganische und allgemeine Chemie, 1991; COD 1546948). The relaxed volume is 0.9% smaller. In the measured cell, the relaxed fractional coordinates put every atom within 0.09 Å of its measured place.", "Measured: volume 15.53 Å³/atom (293 K, diffraction)."], "structure": {"cell": {"a": 7.119, "b": 7.397, "c": 11.051, "beta": 122.18}, "sites": [["Cs", "4e", 0.1243, 0.0273, 0.3808], ["Cu", "2a", 0, 0, 0], ["Cu", "2b", 0.5, 0, 0], ["Cu", "4e", 0.4973, 0.2302, 0.7613], ["F", "4e", 0.1906, 0.0278, 0.9292], ["F", "4e", 0.195, 0.2206, 0.1537], ["F", "4e", 0.1972, 0.6742, 0.645], ["F", "4e", 0.4247, 0.5238, 0.2488], ["F", "4e", 0.4785, 0.7465, 0.5261]], "relaxed_in": "r²SCAN", "before_relaxation": {"source": "a measured one from the Crystallography Open Database", "space_group": "P2_1/c", "cell": {"a": 7.135, "b": 7.386, "c": 11.146, "beta": 122.24}, "sites": [["Cs", "4e", 0.1199, 0.0214, 0.3793], ["Cu", "2a", 0, 0, 0], ["Cu", "2b", 0.5, 0, 0], ["Cu", "4e", 0.4975, 0.2336, 0.763], ["F", "4e", 0.1888, 0.0211, 0.9277], ["F", "4e", 0.1946, 0.2204, 0.1514], ["F", "4e", 0.1984, 0.6782, 0.6476], ["F", "4e", 0.4266, 0.5225, 0.2571], ["F", "4e", 0.4868, 0.7482, 0.5332]]}}, "notes_on_the_results": {"notes": ["DFT reaches this structure both by itself and after a learned potential has taken the relaxation's first steps. No distortion of lower symmetry was looked for, except any that an order of spins or orbitals brings, so the crystal may be unstable against one.", "Through its 6 F, Cu1 shares corners with 6 Cu (Cu–F–Cu 132 to 137°). Through its 6 F, Cu2 shares edges with 2 Cu, and corners with 4 Cu (Cu–F–Cu 103 to 137°). Through its 5 F, Cu3 shares an edge with 1 Cu, and corners with 5 Cu (Cu–F–Cu 103 to 148°). That count leaves out Cs.", "The relaxed crystal is itself among the listed phases, and the Materials Project or the COD lists a sample in its space group.", "The band gap is indirect, from the zone-boundary point k = (0, 0.5, 0) to a point near k = (0.44, 0.33, −0.78). The least direct gap lies at a point near k = (0.47, 0.33, −0.67). Here k is in the reciprocal axes of the conventional cell.", "Without a U, the gap in r²SCAN of a compound with moments on an open d shell can be several times too narrow."]}, "run_times": {"relaxation_and_ground_state": ["The learned potential PET-MAD, first guess at the structure, which DFT may not use (32 atoms): 14 s on 4 vCPUs (Intel Xeon).", "r²SCAN single point, 63 runs: from 7 s (32 atoms, 36 k-points, light settings) to 77 s (32 atoms, 90 k-points, spin-polarised) on 16 vCPUs, summing to 26 min.", "r²SCAN relaxation, 5 runs (32 atoms, spin-polarised): from 29 s (24 k-points, 5 steps) to 68 s (40 k-points, 9 steps) on 16 vCPUs (AMD EPYC), summing to 3.5 min.", "r²SCAN single point with band energies, 2 runs (32 atoms, 90 k-points, spin-polarised): 65 s (bands at 69 k-points) and 1.7 min (bands at 109 k-points) on 16 vCPUs (AMD EPYC).", "Together these used 8.7 vCPU-hours."]}}